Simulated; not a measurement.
{"formula": "MgCd7O8", "space_group": "P3m1", "property": "point defect", "of": {"defect": "interstitial Mg"}, "method": {"name": "HSE06 supercell at one k-point, with the atoms held where r²SCAN left them after a search in PBEsol, and corrected for its size", "program": "VASP 6.6.1, with our DFT code for the band gap and the permittivities, and pydefect 0.10.1 for the correction"}, "notes": ["Only its likeliest places were calculated, so a lower one may have been missed. Only the nearest neighbours are listed, so longer bonds may be left out.", "A shallow level's depth isn't the hybrid's own, since the model takes its mass and permittivity from the study in r²SCAN.", "The remaining notes are on the crystal's structure and ground state.", "The gap of an oxide of Zn, Cd, In or tetravalent Sn in r²SCAN is often half the real one."], "caution": "Some of these results are doubtful; see the notes after them.", "values": {"host_band_gap_eV": 1.46, "stable_charges": [2, 1, 0], "further_charges_may_be_stable": true, "transition_levels": [{"charges": "+2/+1", "above_valence_band_eV": 1.38, "below_conduction_band_eV": 0.08, "kind": "shallow donor"}, {"charges": "+1/0", "above_valence_band_eV": 1.44, "below_conduction_band_eV": 0.02, "kind": "shallow donor"}]}, "structure": {"cell": {"a": 7.184, "c": 5.597}, "sites": [["Mg", "1a", 0, 0, 0], ["Cd", "1b", "1/3", "2/3", 0.4919], ["Cd", "3d", 0.5026, 0.4974, 0.9916], ["Cd", "3d", 0.8376, 0.1624, 0.498], ["O", "1a", 0, 0, 0.3512], ["O", "1b", "1/3", "2/3", 0.8873], ["O", "3d", 0.5019, 0.4981, 0.3877], ["O", "3d", 0.8464, 0.1536, 0.8947]], "relaxed_in": "r²SCAN", "starting_structure": "a calculated one, made by putting other elements into a structure from the Materials Project or the Crystallography Open Database and relaxing it with the learned potential PET-OMat"}, "ground_state": {"method": "r²SCAN", "program": "our DFT code", "energy_above_hull_meV_per_atom": 89, "magnetic_order": "none"}, "notes_on_the_results": {"notes": ["Charges from +2 to 0 were calculated, in a supercell of 96 atoms whose images lie 11.2 Å apart. There, at one mean-value k-point, away from Γ, VASP relaxed six defect structures with PBEsol, and then, with r²SCAN, the best at each charge that the defect held. A relaxation stops, often at its first step in the second functional, once it is predicted to gain under 4 meV more in the first or 8 meV in the second, and that gain is counted. One that runs out of steps may have up to 50 meV left. The size correction (after Kumagai and Oba) uses a static permittivity of 9.7 to 11.0 by axis, from our DFT code's perturbation theory with r²SCAN. That functional gives this crystal a direct gap of only 0.51 eV, so the permittivity is a rough one, from a coarse k-mesh that avoids the points of high symmetry.", "VASP then ran HSE06 on two of the defect's structures and on the perfect cell, with the atoms held. Those are the states that were stable in r²SCAN or might become so, and the hybrid hasn't tested any other charge. The valence-band top is the perfect cell's highest level, moved by r²SCAN's step from its k-point to the true top, and the gap of 1.5 eV is HSE06's by our DFT code.", "As the Fermi level rises through the gap, the defect's charge goes from +2 to +1, then 0. (+2/+1) is shallow: no deeper state of its electron was found, and a hydrogen-like model with a calculated band mass of 0.15 free-electron masses binds it by roughly 0.079 eV. (+1/0) is shallow: no deeper state of its electron was found, and a hydrogen-like model with a calculated band mass of 0.15 free-electron masses binds it by roughly 0.02 eV. No negative state was found to be stable in the gap.", "Counting from the valence-band top, the study from r²SCAN's energies, in the same gap, has (+2/+1) shallow, about 0.079 eV from the conduction-band bottom by a hydrogen-like model; (+1/0) shallow, about 0.02 eV from the conduction-band bottom by a hydrogen-like model.", "At a charge of +2, it has 6 O at 2.07 to 2.31 Å.", "In HSE06 some of the charge is in a band at a charge of +1, so that state is left out.", "No run was made at a negative charge, since the search stops where PBEsol shows no level of the defect's own for more electrons, so such a state isn't ruled out.", "These further numbers aren't settled. A state at a charge of +1 isn't counted, since some of the charge is in a band. If it is counted, then by HSE06's own states, at +2 and +1, (+2/+1) lies 0.08 eV inside the conduction band. The energy of so spread an electron depends on the cell. At its one k-point, the perfect crystal's lowest empty level lies 0.68 eV above the conduction-band bottom, and the electron gains up to 0.09 eV by exchange with itself."], "on_the_method": {"known_error": "This sort of defect wasn't checked systematically, but donors' levels deeper than 0.1 eV were 0.3 eV from measured ones on average, and anion vacancies' 0.5 eV."}}, "run_times": {"this_property": ["Our DFT code, r²SCAN single point (16 atoms, 48 k-points): 10 s on 4 vCPUs (Intel Xeon).", "Our DFT code, HSE06 single point (16 atoms, 80 k-points): 66 s on 16 vCPUs (AMD EPYC).", "Our DFT code, r²SCAN single point with band energies (16 atoms, 96 k-points, bands at 4 k-points): 20 s on 4 vCPUs (AMD EPYC).", "Our DFT code, r²SCAN DFPT permittivity and Born charges with their ground state (16 atoms, 36 k-points): 3.5 min on 16 vCPUs (AMD EPYC).", "Our DFT code, r²SCAN DFPT Γ-point phonons with their ground state (16 atoms, 36 k-points): 27 min on 16 vCPUs (AMD EPYC).", "pydefect, finite-size charge corrections, 7 runs: 2 to 4 s each on 4 vCPUs, summing to 17 s.", "Its runs, timed or not, include those on the perfect crystal, and the semilocal search for the defect's structures."]}}